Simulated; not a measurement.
{"formula": "UO2Br", "space_group": "Cmcm", "property": "infrared spectrum", "method": {"name": "r²SCAN+rVV10, from the harmonic vibrations at Γ and the Born charges, with those charges from Berry phases, and with the electronic permittivity in HSE06", "program": "dft", "known_error": "In our tests of r²SCAN on 200 measured infrared and Raman lines of 41 crystals, half of the frequencies were within 1.6% and nine in ten within 7%, soft ones worst, but no intensity was compared with a measurement; none of those tests was on a magnet."}, "notes": ["In our tests HSE06's electronic permittivity was 5% below the measured one in MnO, and 7 to 25% below PBEsol+U's in four oxides.", "By symmetry, the optical modes are 4Ag + 4B1g + 4B3g, seen in Raman spectra alone; and 3B1u + 3B2u + 3B3u, seen in infrared spectra alone.", "Only a few kinds of bond are examined in naming a mode's motion, so it may also stretch others.", "The magnetic order has less symmetry than the atoms, and the modes are averaged over its domains, so any splitting that it causes is left out.", "The lines are at their harmonic, transverse frequencies. Stability away from Γ wasn't calculated. Intensities are areas, averaged over directions and for a mole of the formula as it's written. A relative one has the largest as 100, and is null where symmetry forbids the line. Brackets give the direction of the field that is absorbed. Only the main shares of the kinetic energy are given.", "The values leave out spin–orbit coupling.", "The remaining notes are on the crystal's structure and ground state.", "A partly filled 5f shell has several states in r²SCAN, and a calculation can end in one that is up to 0.1 eV per atom above the lowest, with another gap and another ranking of the magnetic orders.", "The ground state's moments on uranium are the spins alone, without the orbital moments that spin–orbit coupling brings. The real moments on uranium, and their order, may be quite different, or they may vanish.", "r²SCAN puts the filled 5f levels of uranium too high and the empty ones too low, so the real gap may be much wider than r²SCAN's, as it was by 1.5 to 2 eV in our tests of three dioxides.", "With spin–orbit coupling a gap in r²SCAN+rVV10 is usually too narrow, so it needn't be nearer the real one than the gap without.", "r²SCAN+rVV10 can choose the wrong magnetic order, or give one to a crystal that really has none."], "caution": "The crystal's structure or ground state is in some doubt; see the notes after the results.", "structure": {"cell": {"a": 4.114, "b": 20.158, "c": 4.001}, "sites": [["U", "4c", 0, 0.078, 0.25], ["O", "4c", 0, 0.5778, 0.25], ["O", "4c", 0, 0.9641, 0.25], ["Br", "4c", 0, 0.8143, 0.25]], "relaxed_in": "r²SCAN+rVV10", "starting_structure": "a measured one from the Crystallography Open Database"}, "values": {"infrared_active_lines": 9, "strongest_line_cm-1": 452, "its_intensity_km_per_mol": 3029, "total_intensity_km_per_mol": 5856, "highest_polar_longitudinal_frequency_cm-1": 805, "lines": [{"frequency_cm-1": 43, "symmetry": "B1g", "relative_intensity": null, "raman_active": true, "kinetic_energy": "U 58%, Br 36%"}, {"frequency_cm-1": 56, "symmetry": "B3u (∥ a)", "relative_intensity": 0, "raman_active": false, "kinetic_energy": "Br 77%, U 19%"}, {"frequency_cm-1": 64, "symmetry": "B1g", "relative_intensity": null, "raman_active": true, "kinetic_energy": "Br 62%, U 28%"}, {"frequency_cm-1": 71, "symmetry": "B3g", "relative_intensity": null, "raman_active": true, "kinetic_energy": "Br 52%, U 44%"}, {"frequency_cm-1": 91, "symmetry": "B1u (∥ c)", "relative_intensity": 2, "raman_active": false, "kinetic_energy": "Br 77%, U 21%"}, {"frequency_cm-1": 107, "symmetry": "B3g", "relative_intensity": null, "raman_active": true, "kinetic_energy": "U 49%, Br 48%"}, {"frequency_cm-1": 113, "symmetry": "Ag", "relative_intensity": null, "raman_active": true, "kinetic_energy": "U 54%, Br 34%"}, {"frequency_cm-1": 143, "symmetry": "B2u (∥ b)", "relative_intensity": 3, "raman_active": false, "kinetic_energy": "Br 71%, U 17%"}, {"frequency_cm-1": 164, "symmetry": "B1g", "relative_intensity": null, "raman_active": true, "kinetic_energy": "O 90%"}, {"frequency_cm-1": 174, "symmetry": "Ag", "relative_intensity": null, "raman_active": true, "kinetic_energy": "Br 59%, O 26%"}, {"frequency_cm-1": 217, "symmetry": "B2u (∥ b)", "relative_intensity": 0, "raman_active": false, "kinetic_energy": "O 85%"}, {"frequency_cm-1": 224, "symmetry": "B1u (∥ c)", "relative_intensity": 4, "raman_active": false, "kinetic_energy": "O 94%"}, {"frequency_cm-1": 226, "symmetry": "B3g", "relative_intensity": null, "raman_active": true, "kinetic_energy": "O 94%"}, {"frequency_cm-1": 244, "symmetry": "Ag", "relative_intensity": null, "raman_active": true, "kinetic_energy": "O 64%, U 30%"}, {"frequency_cm-1": 264, "symmetry": "B3u (∥ a)", "relative_intensity": 9, "raman_active": false, "kinetic_energy": "O 91%"}, {"frequency_cm-1": 382, "symmetry": "B1u (∥ c)", "relative_intensity": 51, "raman_active": false, "kinetic_energy": "O 95%", "motion": "stretches U–O"}, {"frequency_cm-1": 449, "symmetry": "B1g", "relative_intensity": null, "raman_active": true, "kinetic_energy": "O 95%", "motion": "stretches U–O"}, {"frequency_cm-1": 452, "symmetry": "B3u (∥ a)", "relative_intensity": 100, "raman_active": false, "kinetic_energy": "O 96%", "motion": "stretches U–O"}, {"frequency_cm-1": 477, "symmetry": "Ag", "relative_intensity": null, "raman_active": true, "kinetic_energy": "O 98%", "motion": "stretches U–O"}, {"frequency_cm-1": 492, "symmetry": "B2u (∥ b)", "relative_intensity": 24, "raman_active": false, "kinetic_energy": "O 95%", "motion": "stretches U–O"}, {"frequency_cm-1": 599, "symmetry": "B3g", "relative_intensity": null, "raman_active": true, "kinetic_energy": "O 100%", "motion": "stretches U–O"}]}, "ground_state": {"method": "r²SCAN+rVV10", "program": "dft", "energy_above_hull_meV_per_atom": 0, "magnetic_order": "antiferromagnetic"}, "notes_on_the_results": {"notes": ["The Born charges, as means over directions and each element's atoms, are 6.91 for U, −2.83 for O and −1.24 for Br. A line's dipole needn't follow from the mean Born charges, since their principal values run from 5.27 to 8.02 for U, from −7.01 to −0.38 for O and from −1.89 to −0.29 for Br.", "The remaining notes are on the crystal's structure and ground state.", "In its magnetic order, a distortion shifts atoms by up to 0.06 Å, which is averaged out in the structure that is given."]}, "run_times": {"this_property": ["r²SCAN+rVV10 finite-difference Γ-point phonons with their ground state (16 atoms, 90 k-points, spin-polarised): 36 min on 16 vCPUs (AMD EPYC).", "r²SCAN+rVV10 single point with Berry-phase polarisation, 25 runs (16 atoms, 196 k-points, spin-polarised): 97 s to 27 min each on 16 vCPUs, summing to 5.1 h.", "HSE06 single point (16 atoms, 32 k-points, spin-polarised): 7.0 min on 16 vCPUs (AMD EPYC).", "HSE06 DFPT permittivity and Born charges with their ground state (16 atoms, 32 k-points, spin-polarised): 38 min on 32 vCPUs (Intel Xeon).", "Together these used 113 vCPU-hours."]}}